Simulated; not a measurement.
{"formula": "CaTa4O11", "space_group": "P6_322", "property": "relaxed structure and ground state", "method": {"name": "vdW-DF-cx", "program": "VASP 6.6.1", "in_general": "The crystal is relaxed with density functional theory in VASP, a plane-wave PAW code, using vdW-DF-cx, a nonlocal van der Waals functional, with spin. DFT starts from a learned potential's guess (PET-MAD or PET-OMat) where that lies near the starting structure, and from the starting structure too where the guess goes far. A few collinear magnetic orders are tried wherever a moment survives, and the relaxation keeps the starting symmetry unless such an order lowers it. All this is at 0 K, for perfectly ordered crystals, without zero-point energy, spin–orbit coupling or a Hubbard U. VASP gives the energies, forces and stresses, and our own optimiser moves the atoms and the cell, with the stress corrected for the finite cutoff."}, "structure": {"cell": {"a": 6.212, "c": 12.317}, "sites": [["Ca", "2c", "1/3", "2/3", 0.25], ["Ta", "2d", "1/3", "2/3", 0.75], ["Ta", "6g", 0.6391, 0, 0], ["O", "4f", "1/3", "2/3", 0.0353], ["O", "6g", 0.2483, 0, 0], ["O", "12i", 0.054, 0.4314, 0.6562]], "relaxed_in": "vdW-DF-cx", "starting_structure": "a measured one from the Crystallography Open Database", "before_relaxation": {"space_group": "P6_322", "cell": {"a": 6.217, "c": 12.271}, "sites": [["Ca", "2c", "1/3", "2/3", 0.25], ["Ta", "2d", "1/3", "2/3", 0.75], ["Ta", "6g", 0.6411, 0, 0], ["O", "4f", "1/3", "2/3", 0.038], ["O", "6g", 0.25, 0, 0], ["O", "12i", 0.059, 0.43, 0.656]]}}, "values": {"volume_Å3_per_atom": 12.86, "density_g_per_cm3": 7.58, "formation_energy_eV_per_atom": -3.051, "band_gap_eV": 3.63, "least_direct_gap_eV": 3.7, "magnetic_order": "none"}, "measured": ["Measured at an unlisted temperature: a = 6.217 Å and c = 12.271 Å (Isobe et al., Acta Crystallographica B 31, 908, 1975; COD 2106525). The relaxed volume is 0.2% larger. In the measured cell, the relaxed fractional coordinates put every atom within 0.04 Å of its measured place."], "notes_on_the_results": {"notes": ["Relaxed CaTa₄O₁₁: space group P6_322, 32 atoms in the primitive cell, 12.86 Å³ per atom, 7.58 g/cm³", "Neighbours: Ca has 8 O (6 at 2.46 and 2 at 2.64 Å). Ta1 has 6 O at 1.99 Å [TaO₆ octahedron, angles 82 to 101°]. Ta2 has 7 O (6 at 1.96 to 2.04 and 1 at 2.43 Å) [TaO₇ pentagonal bipyramid]. O1 has 3 Ta at 2.04 Å and 1 Ca at 2.64 Å. O2 has 3 Ta (2 at 1.99 and 1 at 2.43 Å, the nearest two 156° apart). O3 has 2 Ta at 1.96 and 1.99 Å (136° apart) and 1 Ca at 2.46 Å. The shortest Ta–Ta distance is 3.45 Å and Ca–Ta 3.59 Å.", "Formation energy: −3.051 eV per atom, from fcc Ca (space group Fm-3m), bcc Ta (space group Im-3m) and O₂ molecules.", "Magnetism: no moments survive from a start with parallel spins.", "Band gap (vdW-DF-cx): 3.63 eV, indirect, from a point near k = (0, 0, 0.45) to a point near k = (0.18, 0.18, 0.23). The least direct gap is 3.70 eV, at a point near k = (0, 0, 0.28). Here k is in the reciprocal axes of the conventional cell."]}, "run_times": {"this_calculation": ["The learned potential PET-MAD, first guess at the structure, which DFT may not use (32 atoms): 18 s on 4 vCPUs (AMD EPYC).", "VASP, vdW-DF-cx single point, 2 runs (32 atoms): 2.2 min (18 k-points, spin-polarised, light settings) and 2.6 min (75 k-points) on 32 vCPUs (Intel Xeon).", "The learned potential PET-OMat, finite-difference Hessian to precondition DFT's relaxation (32 atoms): 10 s on 4 vCPUs (Intel Xeon).", "VASP, vdW-DF-cx relaxation (32 atoms, 18 k-points, 4 steps): 5.7 min on 32 vCPUs (AMD EPYC).", "VASP, vdW-DF-cx single point with band energies (32 atoms, 32 k-points, bands at 68 k-points): 6.5 min on 32 vCPUs (Intel Xeon).", "Together these used 9.1 vCPU-hours."]}}